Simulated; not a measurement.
{"formula": "C6H18F4GeP2", "space_group": "P2_1/c", "property": "band gap", "method": {"name": "HSE06, without phonons or spin–orbit coupling, but for the values that name the coupling", "program": "dft", "known_error": "In our tests on crystals of molecules or rare-gas atoms, HSE06's gap was 2 to 4.6 eV narrower than our G₀W₀'s and 3.8 narrower than one measured band gap, though 0.3 above one edge of absorption."}, "notes": ["HSE06's band edges were sought on its k-mesh, at points where the ground state's bands lie at or near their edges, and where its own levels pointed to a narrower gap. So a place that symmetry doesn't fix is usually taken from those bands, and is only rough.", "Coordinates of k are in the reciprocal axes of the conventional cell."], "structure": {"cell": {"a": 5.997, "b": 9.901, "c": 11.153, "beta": 120.93}, "sites": [["Ge", "2a", 0, 0, 0], ["C", "4e", 0.1315, 0.1772, 0.6441], ["C", "4e", 0.2481, 0.6726, 0.3254], ["C", "4e", 0.3018, 0.1051, 0.345], ["P", "4e", 0.0485, 0.1556, 0.1723], ["H", "4e", 0.017, 0.6424, 0.9596], ["H", "4e", 0.1441, 0.1115, 0.7257], ["H", "4e", 0.2208, 0.7463, 0.2459], ["H", "4e", 0.3103, 0.575, 0.3076], ["H", "4e", 0.3198, 0.1791, 0.6516], ["H", "4e", 0.2751, -0.0007, 0.3618], ["H", "4e", 0.2933, 0.1697, 0.4217], ["H", "4e", 0.4007, 0.7044, 0.4292], ["H", "4e", 0.4892, 0.1161, 0.3521], ["F", "4e", 0.1515, 0.118, 0.9353], ["F", "4e", 0.3166, 0.5766, 0.6214]], "relaxed_in": "r²SCAN+rVV10", "starting_structure": "a measured one from the Crystallography Open Database"}, "values": {"band_gap_eV": 6.85, "gap_type": "indirect", "valence_top_at": "Γ", "conduction_bottom_at": "near k = (0.11, 0.39, −0.56)", "least_direct_gap_eV": 6.96, "least_direct_gap_at": "Γ", "band_gap_with_spin_orbit_eV": 6.85}, "ground_state": {"method": "r²SCAN+rVV10", "program": "dft", "energy_above_hull_meV_per_atom": 0, "band_gap_eV": 5.91, "magnetic_order": "none"}, "notes_on_the_results": {"notes": ["Spin–orbit coupling doesn't change the gap in r²SCAN on this structure, and so is taken not to change HSE06's.", "The remaining notes are on the crystal's structure and ground state.", "Its volume ends 5% smaller than in the measured structure from which it began. The calculation leaves out thermal and zero-point expansion."]}, "run_times": {"this_property": ["HSE06 single point with band energies (62 atoms, 8 k-points, bands at 6 k-points): 40 s on 16 vCPUs (Intel Xeon).", "r²SCAN single point, 2 runs (62 atoms): 8 s (16 k-points) and 14 s (72 k-points) on 16 vCPUs (Intel Xeon).", "r²SCAN single point with band energies, 4 runs (62 atoms, 16 k-points): from 9 s (bands at 35 k-points) to 33 s (bands at 69 k-points) on 16 vCPUs, summing to 73 s.", "r²SCAN+SOC single point with band energies (62 atoms, 16 k-points, with a search for the band edges over many further k-points): 17 s on 16 vCPUs (AMD EPYC).", "Together these used 41 vCPU-minutes.", "Of these, the runs added for a study of the band edges with spin–orbit coupling (methods run: r²SCAN, r²SCAN+SOC) used 30 vCPU-minutes.", "A calculation may also rest on runs that weren't added for it."]}}